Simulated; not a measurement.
{"formula": "KPO3", "space_group": "P2_1/c", "property": "point defect", "of": {"defect": "F on O's site", "site": ["O", "4e", 0.2727, 0.5484, 0.0278]}, "method": {"name": "HSE06 supercell at one k-point, with the atoms held where r²SCAN left them after a search in PBEsol, and corrected for its size", "program": "VASP 6.6.1, with our DFT code for the band gap and the permittivities, and pydefect 0.10.1 for the correction"}, "notes": ["Only the nearest neighbours are listed, so longer bonds may be left out.", "The remaining notes are on the crystal's structure and ground state.", "The gap in r²SCAN is typically 20 to 30% too narrow, by our tests."], "caution": "Some of these results are doubtful; see the notes after them.", "values": {"host_band_gap_eV": 7.04, "stable_charges": [1, -1], "transition_levels": [{"charges": "+1/-1", "above_valence_band_eV": 4.3, "below_conduction_band_eV": 2.74}]}, "structure": {"cell": {"a": 7.371, "b": 11.976, "c": 11.913, "beta": 114.96}, "sites": [["K", "4e", 0.0746, 0.1425, 0.4198], ["K", "4e", 0.2282, 0.082, 0.8784], ["K", "4e", 0.3056, 0.744, 0.9002], ["P", "4e", 0.2495, 0.171, 0.1769], ["P", "4e", 0.2825, 0.5715, 0.6541], ["P", "4e", 0.3914, 0.5549, 0.1638], ["O", "4e", 0.1037, 0.2379, 0.2045], ["O", "4e", 0.1526, 0.6617, 0.6644], ["O", "4e", 0.1614, 0.045, 0.1437], ["O", "4e", 0.2727, 0.5484, 0.0278], ["O", "4e", 0.2846, 0.5737, 0.2439], ["O", "4e", 0.3175, 0.2096, 0.0824], ["O", "4e", 0.36, 0.5768, 0.5576], ["O", "4e", 0.439, 0.1505, 0.3094], ["O", "4e", 0.4678, 0.5553, 0.79]], "relaxed_in": "r²SCAN", "starting_structure": "a measured one from the Crystallography Open Database"}, "ground_state": {"method": "r²SCAN", "program": "our DFT code", "energy_above_hull_meV_per_atom": 0, "magnetic_order": "none"}, "notes_on_the_results": {"notes": ["Charges from +1 to −1 were calculated, in a supercell of 120 atoms whose images lie 11.9 Å apart. There, at one mean-value k-point, away from Γ, VASP relaxed 13 defect structures with PBEsol, and then, with r²SCAN, the best at each charge that the defect held. A relaxation stops, often at its first step in the second functional, once it is predicted to gain under 4 meV more in the first or 8 meV in the second, and that gain is counted. One that runs out of steps may have up to 50 meV left. The size correction (after Kumagai and Oba) uses a static permittivity of 4.8 to 5.5 by axis. Of three sites it is on the one that is lowest at a charge of +1, by 0.05 and 1.33 eV in PBEsol. Its other charges were started only there, and on another site its levels may differ. Of the nine sites that O has, only three were calculated.", "VASP then ran HSE06 on three of the defect's structures and on the perfect cell, with the atoms held. Those are the states that were stable in r²SCAN or might become so, and the hybrid hasn't tested any other charge. The valence-band top is the perfect cell's highest level, moved by r²SCAN's step from its k-point to the true top, and the gap of 7.0 eV is HSE06's by our DFT code.", "As the Fermi level rises through the gap, the defect's charge goes from +1 to −1. (+1/−1) lies 4.30 eV above the valence-band top and 2.74 eV below the conduction-band bottom. It takes more than one electron at once (negative U), and there the charge 0 lies 0.59 eV higher.", "Counting from the valence-band top, the study from r²SCAN's energies, in the same gap, has (+1/−1) at 4.21 eV.", "At a charge of +1, it has 1 P at 1.55 Å, where O had 1 P at 1.48 Å, and lies 0.4 Å off the site. At a charge of −1, it has 4 K at 2.52 to 2.63 Å and 1 O at 2.87 Å, where O had 1 P at 1.48 Å (of which 1 P is now 3.19 Å away), and lies 1.9 Å off the site.", "HSE06 often makes so wide a gap too narrow, by a few tenths of an eV or, in the widest, by over 2 eV, so levels may lie further from one edge or both than is given, and one just inside the true gap may be missed.", "Another form of this crystal is 5 meV per atom lower, so this one may be unstable to a distortion that this supercell can't hold."], "on_the_method": {"known_error": "Twenty donors' levels were 0.13 eV from measured ones on average, but the eight deeper than 0.1 eV were 0.3 off and the worst 1.2."}}, "run_times": {"this_property": ["Our DFT code, r²SCAN single point (60 atoms, 12 k-points): 10 s on 16 vCPUs (Intel Xeon).", "Our DFT code, HSE06 single point with band energies (60 atoms, 6 k-points, bands at 1 k-point): 5.4 min on 32 vCPUs (AMD EPYC).", "Our DFT code, r²SCAN single point with band energies (60 atoms, 24 k-points, bands at 4 k-points): 31 s on 16 vCPUs (Intel Xeon).", "Our DFT code, r²SCAN DFPT Γ-point phonons, permittivity and Born charges with their ground state (60 atoms, 12 k-points, further k-points of its own for the field's response): 4.8 min on 16 vCPUs (Intel Xeon).", "pydefect, finite-size charge corrections, 14 runs: 2 to 4 s each on 4 vCPUs, summing to 36 s.", "Its runs, timed or not, include those on the perfect crystal, and the semilocal search for the defect's structures."]}}